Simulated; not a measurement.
{"formula": "C4H4Br2O2", "space_group": "Pbca", "property": "spin–orbit splittings at the band edges", "method": {"name": "r²SCAN with spin–orbit coupling", "program": "dft", "known_error": "In our tests on 11 semiconductors with no atom heavier than tellurium, r²SCAN's split-off energies were typically 5% under the measured ones (in Carrier and Wei, arXiv:cond-mat/0403409), while its gaps are usually too narrow, and its spin splittings have had only one test against measurement (Sakano et al., arXiv:1205.3005)."}, "notes": ["The bands, and so the gap, were made self-consistent with spin–orbit coupling, with no atom moved.", "The crystal has an inversion, which with time reversal keeps every level twofold, so no band's spins are split."], "caution": "The crystal's structure or ground state is in some doubt; see the notes after the results.", "values": {"r²SCAN_gap_without_the_coupling_eV": 1.95, "r²SCAN_gap_with_the_coupling_eV": 1.95, "valence_top_at": "Γ", "conduction_bottom_at": "Γ", "valence_spin_splitting_meV": 0, "valence_spin_splitting_coefficient_α_eV_Å": 0, "conduction_spin_splitting_meV": 0, "conduction_spin_splitting_coefficient_α_eV_Å": 0}, "structure": {"cell": {"a": 5.365, "b": 17.079, "c": 6.691}, "sites": [["C", "8c", 0.0574, 0.1114, 0.4717], ["C", "8c", 0.1017, 0.0288, 0.5365], ["H", "8c", 0.0286, 0.1142, 0.3107], ["H", "8c", 0.1082, 0.6344, 0.9534], ["O", "8c", 0.2263, 0.5056, 0.6363], ["Br", "8c", 0.1658, 0.6796, 0.5364]], "relaxed_in": "r²SCAN+rVV10", "starting_structure": "a measured one from the Crystallography Open Database"}, "ground_state": {"method": "r²SCAN+rVV10", "program": "dft", "energy_above_hull_meV_per_atom": 279, "magnetic_order": "none"}, "notes_on_the_results": {"notes": ["Without the coupling, neither edge is a threefold level that lies clear of the other bands, so no split-off energy is given.", "The remaining notes are on the crystal's structure and ground state.", "Its volume ends 8% smaller than in the measured structure from which it began. The calculation leaves out thermal and zero-point expansion.", "In our tests on crystals of molecules, so narrow a gap in r²SCAN+rVV10 was typically 25 to 40% narrower than HSE06's, which may itself be too narrow."]}, "run_times": {"this_property": ["r²SCAN single point (48 atoms, 18 k-points): 24 s on 4 vCPUs (Intel Xeon).", "r²SCAN single point (48 atoms, 72 k-points): 9 s on 16 vCPUs (AMD EPYC).", "r²SCAN single point with band energies, 2 runs (48 atoms, 18 k-points): 10 s (bands at 48 k-points) and 10 s (bands at 4 k-points) on 16 vCPUs.", "r²SCAN+SOC single point with band energies (48 atoms, 18 k-points, with a search for the band edges over many further k-points): 75 s on 16 vCPUs (Intel Xeon).", "Together these used 29 vCPU-minutes."]}}